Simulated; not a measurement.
{"formula": "ZnRhF5", "space_group": "C2/c", "property": "point defect", "of": {"defect": "Rh vacancy"}, "method": {"name": "r²SCAN supercell at one k-point, searched from several starting structures in PBEsol, corrected for its size, and set against HSE06's band edges", "program": "VASP 6.6.1, with our DFT code for the band edges and the permittivity, and pydefect 0.10.1 for the correction"}, "notes": ["Charges from +1 to −3 were calculated, in a supercell of 70 atoms whose images lie 9.7 Å apart. There, at one mean-value k-point, away from Γ, VASP relaxed 18 defect structures with PBEsol, and then, with r²SCAN, the best at each charge that the defect held. A relaxation stops, often at its first step in the second functional, once it is predicted to gain under 4 meV more in the first or 8 meV in the second, and that gain is counted. One that runs out of steps may have up to 50 meV left. The size correction (after Kumagai and Oba) uses a static permittivity of 5.1 to 12.5 by axis.", "The remaining notes are on the crystal's structure and ground state.", "In our tests on compounds of Rh, Ir, Pd, Pt or Au with oxygen or a halogen, the gap in r²SCAN was typically 30 to 50% narrower than HSE06's, which may itself be too wide."], "caution": "Some of these results are doubtful; see the notes after them.", "structure": {"cell": {"a": 8.333, "b": 6.293, "c": 7.351, "beta": 114.21}, "sites": [["Zn", "4e", 0, 0.4811, 0.25], ["Rh", "4a", 0, 0, 0], ["F", "4e", 0, 0.1179, 0.25], ["F", "8f", -0.035, 0.3059, 0.5337], ["F", "8f", 0.2482, 0.5662, 0.8546]], "relaxed_in": "r²SCAN", "starting_structure": "a calculated one from the Alexandria database"}, "values": {"stable_charges": null, "transition_levels": null, "formation_energy_with_fermi_level_at_valence_band_top_eV": null, "formation_energy_with_fermi_level_in_mid_gap_eV": null}, "ground_state": {"method": "r²SCAN", "program": "our DFT code", "energy_above_hull_meV_per_atom": 71, "magnetic_order": "none"}, "notes_on_the_results": {"notes": ["The band edges are HSE06's, by our DFT code, 3.2 eV apart. Aligned by the mean electrostatic potential, HSE06's valence-band top lies 1.28 eV below r²SCAN's, and its conduction-band bottom 0.65 eV above r²SCAN's, whose gap is 1.29 eV with the supercell's settings. Unless it is said below, a deep level stays put while those edges move, so its depth changes by that edge's shift.", "The defect's levels aren't settled, since at a charge of −1 a run didn't finish or didn't settle.", "The study goes on without counting those runs of the defect, so none of the numbers below is settled. That leaves no calculated state at a charge of −1, though one there may be stable. It may lie far lower, so any formation energy below may be far too high, and any charge beyond those that were calculated is a guess. As the Fermi level rises through the gap, the defect's charge goes from 0 to −1, then −2, then −3. (0/−1) isn't settled: at a charge of 0, a further hole may well be held like the one before it, but this method can't show by how much. (−1/−2) isn't settled: at a charge of −1, a state that holds its hole may be missing. (−2/−3) lies 1.97 eV above the valence-band top and 1.26 eV below the conduction-band bottom: its hole traps itself on a single Rh (one with 6 F neighbours). That comes from the closed shell's own orbital, counted from the band edge, which avoids the self-interaction that spreads such a carrier. This level moves with that edge, so HSE06's shift is no part of its depth. It isn't known whether the defect can turn positive.", "At a charge of −3, its 6 nearest F (at first 1.98 Å away) move about 0.2 Å outwards. At a charge of −2 the defect has the trapped hole. 74% of its orbital is on one Rh, with 10% on one F nearby. The Rh's 6 bonds to F, of 1.92 to 2.02 Å, shorten by between 0.00 and 0.08 Å. Farther out, one Zn at 3.69 Å moves most, by 0.34 Å outwards.", "Formation energy, not settled: 1.46 eV with the Fermi level in mid-gap (4.19 eV or less at the valence-band top and −3.03 eV at the conduction-band bottom), under the conditions of growth that favour the defect most, with a chemical potential, counted from the element at 0 K, of −3.19 eV for Rh, in equilibrium with solid RhF₃ from the Materials Project, solid ZnF₂ from the Materials Project and solid ZnRhF₆ from the Materials Project. Under the conditions that favour it least, it costs 3.19 eV more. Where the energy is below zero, the defect would form until it had moved the Fermi level. These energies put the crystal 71 meV per atom above its competing phases of other formulas, so it is taken as level with them, which narrows the chemical potentials' range or fixes them.", "At a charge of −2 the defect can capture an electron from the conduction-band bottom, which frees 1.26 eV. Its luminescence isn't settled, since its levels aren't, so these numbers are only for information. The atoms then move, by 4.3 amu^½ Å in mass-weighted distance, and give 0.92 eV to phonons, so the emission peaks at 0.34 eV. Of that relaxation, 0.45 eV is the correction for the cell's size, mostly for the ions' polarisation beyond it. The motion and its forces are only those within the cell. By the forces that set off that motion, the phonons' mean energy is 59 meV, and so the Huang–Rhys factor is 16. That makes the band 0.55 eV wide at half its height in the cold, and 0.61 eV at 300 K. The two states' parabolas cross 0.03 eV up, which is the classical barrier to capture without light. Any error in HSE06's gap passes into these energies.", "At a charge of −1 at least one starting structure didn't settle, or rearranged the whole cell, and is left out. At a charge of −1 or above, the vacancy's holes can bond the anions around it in many ways. So further starting structures brought those anions together, or moved one towards the empty site. The most promising new structures, if any, were also relaxed in r²SCAN, and count where it finds them clearly lower. A still lower one isn't ruled out. Not every starting structure settled in the search for a distortion that traps a hole at a charge of −3, so a lower state at a charge of −2 may have been missed.", "The remaining notes are on the crystal's structure and ground state.", "The crystal's relaxation moved far from the starting structure."], "on_the_method": {"known_error": "This sort of defect wasn't checked systematically, but donors' levels deeper than 0.1 eV were 0.4 eV from measured ones on average, and anion vacancies' 0.6 eV; formation energies were 0.5 eV off for Schottky and Frenkel pairs, nearly all in halides, and a like calculation of neutral oxygen vacancies was 0.8 eV off."}}, "run_times": {"this_property": ["Our DFT code, r²SCAN single point (14 atoms, 63 k-points): 5 s on 4 vCPUs (AMD EPYC).", "Our DFT code, HSE06 single point with band energies (14 atoms, 98 k-points, bands at 2 k-points): 72 s on 16 vCPUs (Intel Xeon).", "Our DFT code, r²SCAN single point with band energies (14 atoms, 128 k-points, bands at 4 k-points): 7 s on 4 vCPUs (AMD EPYC).", "Our DFT code, r²SCAN DFPT Γ-point phonons, permittivity and Born charges with their ground state (14 atoms, 147 k-points, further k-points of its own for the field's response): 86 s on 16 vCPUs (Intel Xeon).", "pydefect, finite-size charge corrections, 25 runs: 1 to 3 s each on 4 vCPUs, summing to 57 s.", "Its runs, timed or not, include those on the perfect crystal, and any on an element, but not those behind its hull of competing phases."]}}